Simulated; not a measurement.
{"material": "amorphous Ge₅₉Ti₄₁ oxide", "family": "optical oxide films and glasses", "design": {"base": "Ti", "second": "Ge", "second_percent": 59, "third": null, "third_percent": 0, "fourth": null, "fourth_percent": 0}, "nominal_atomic_percent": {"Ge": 19.67, "O": 66.67, "Ti": 13.67}, "method": "One cell of this glass, which learned potentials quenched from the melt and DFT then relaxed. One cell's values scatter about the glass's. Springs kept the hot anions from pairing. So fast a quench leaves more disorder than a real glass has, and the composition may really crystallise or unmix. VASP then calculated the cells in r²SCAN+rVV10 at one k-point, without spin. A cell counts as relaxed if no force is over 0.15 eV/Å. A learned potential proposes how the ions follow a strain or a field, and directions in which it slides are pinned. That can leave one cell's modulus a fifth too high. The moduli are Voigt's averages, an upper bound. Neighbours are counted within 1.32 times the cation's usual distance to its three nearest anions, and their means are over the cations. The mean bond length averages each kind of bond's median. The formation energy is from the elements' crystals and molecules, whose runs had their own cutoff and k-meshes, with no correction. The electrons' responses are plain r²SCAN's. The spectrum is of independent electrons on a finer mesh, with the empty bands raised by HSE06's shift. Tauc's line is fitted where α is 30,000 to 200,000 per cm, and no gap is given where it ends well below the cells' lowest transitions. The index is at 633 nm, from ε∞ in a finite field, with that spectrum's dispersion.", "check_against_measurements": {"summary": "Against measurements on dense films and bulk glasses of oxides and oxynitrides, this method's mean error, and its root-mean-square error in a change, were: density 1% low and 5% (45 cases); Young's modulus 18% low and 21% (29 cases); index 1% high and 3% (34 cases); dielectric constant κ 3% low and 37% (76 cases); Tauc gap 13% low and 23% (31 cases, and 1 with no value). Over amorphous materials of all sorts, they were 1% high and 2% for 50 bond lengths, and 1% high and 13% for 53 coordination numbers. No formation energy or thermal conductivity was compared.", "properties": {"density": {"bar": "met", "least_change_taken_as_resolved": "12%"}, "Young's modulus": {"bar": "missed, with an error in a change of 21% (23% among films), against a bar of 11% and 64% for predicting no change", "least_change_taken_as_resolved": "26%"}, "refractive index": {"bar": "missed, with an error in a change of 4.1% among films, against a bar of 3.5% and 19% for predicting no change", "least_change_taken_as_resolved": "7%"}, "dielectric constant κ": {"bar": "missed, with an error in a change of 37% (45% among films), against a bar of 15% and 90% for predicting no change", "least_change_taken_as_resolved": "57%"}, "Tauc gap": {"bar": "missed, with an error in a change of 23%, against a bar of 9% and 39% for predicting no change", "least_change_taken_as_resolved": "26%"}, "mean bond length": {"bar": "missed, with an error in a change of 2.7% among films, against a bar of 2% and 22% for predicting no change", "least_change_taken_as_resolved": "4%"}, "mean coordination number": {"bar": "missed, with an error in a change of 13% (15% among films), against a bar of 10% and 69% for predicting no change", "least_change_taken_as_resolved": "17%"}}}, "atoms_in_the_cell": {"Ge": 20, "O": 68, "Ti": 14}, "density_g_per_cm3": 3.983, "youngs_modulus_gpa": 68.755, "mean_coordination": 4.618, "mean_bond_length_angstrom": 1.824, "formation_energy_ev_per_atom": -2.343, "static_dielectric_constant": 10.979, "refractive_index": 1.954, "tauc_gap_ev": 4.467, "bulk_modulus_gpa": 52.421, "shear_modulus_gpa": 26.828, "electronic_dielectric_constant": 3.674, "hse06_gap_between_levels_at_gamma_ev": 4.381, "failures": [], "structure_from_the_learned_potential": {"cubic_cell_side_angstrom": 11.079, "positions_angstrom": {"Ge": [[9.106, 2.068, 8.408], [7.967, 3.468, 2.896], [9.197, 10.186, 9.4], [1.477, 9.465, 6.052], [7.316, 0.505, 2.715], [3.606, 5.951, 7.926], [5.827, 5.426, 1.614], [5.754, 4.588, 9.757], [1.07, 9.692, 9.037], [4.385, 8.766, 6.67], [7.413, 6.397, 6.167], [5.074, 4.157, 5.605], [2.714, 2.82, 7.107], [9.761, 0.049, 6.08], [10.994, 6.482, 1.379], [8.284, 7.144, 0.571], [2.132, 10.445, 0.73], [0.812, 6.327, 4.501], [5.079, 9.69, 1.56], [3.255, 5.077, 3.239]], "O": [[7.823, 7.334, 4.781], [1.62, 10.495, 4.424], [7.025, 2.07, 3.49], [2.099, 1.325, 2.946], [3.27, 9.901, 5.904], [7.02, 10.668, 4.192], [5.587, 8.608, 2.819], [10.825, 8.208, 1.094], [3.671, 4.361, 6.836], [4.337, 3.909, 4.076], [5.905, 2.777, 6.206], [4.949, 5.993, 9.029], [1.845, 8.859, 7.749], [8.318, 8.885, 0.584], [1.041, 6.178, 2.67], [3.651, 7.157, 6.708], [7.616, 7.085, 7.731], [5.857, 5.667, 5.853], [1.039, 0.398, 9.242], [8.364, 2.944, 1.274], [9.492, 11.011, 10.924], [10.14, 6.61, 4.247], [9.206, 3.71, 4.075], [0.744, 8.041, 5.268], [5.253, 9.023, 11.062], [2.122, 5.753, 8.752], [5.42, 4.268, 0.369], [0.546, 5.637, 11.073], [2.468, 2.085, 5.588], [9.271, 6.08, 1.581], [5.774, 0.334, 7.016], [4.763, 9.068, 8.318], [10.453, 0.94, 4.637], [8.635, 5.141, 6.525], [1.449, 3.129, 8.247], [7.392, 2.077, 8.611], [2.082, 9.346, 10.46], [7.596, 9.651, 9.109], [3.371, 9.992, 1.884], [10.388, 5.048, 8.675], [8.964, 0.438, 2.13], [6.087, 0.073, 1.564], [8.447, 8.819, 3.007], [0.547, 10.736, 1.408], [11.048, 2.267, 1.616], [6.852, 4.808, 2.896], [5.432, 0.458, 9.745], [9.213, 9.466, 5.784], [10.628, 9.628, 3.344], [1.584, 3.168, 10.669], [6.62, 6.671, 0.702], [2.586, 5.969, 4.562], [2.641, 1.042, 0.244], [9.912, 2.778, 7.041], [4.773, 0.79, 4.435], [7.454, 4.708, 9.395], [3.447, 1.557, 8.143], [4.351, 6.056, 2.285], [2.464, 3.932, 2.171], [5.783, 8.679, 5.652], [0.329, 10.653, 6.714], [10.515, 9.074, 9.185], [8.217, 0.983, 5.981], [9.467, 0.336, 8.097], [8.943, 6.896, 10.061], [9.8, 2.424, 9.988], [0.425, 4.853, 5.539], [4.962, 3.263, 9.006]], "Ti": [[3.058, 0.727, 4.498], [5.645, 1.63, 8.394], [2.15, 1.728, 9.556], [5.836, 9.786, 9.533], [9.678, 8.36, 4.391], [6.787, 8.805, 4.128], [1.776, 2.499, 1.417], [9.901, 4.075, 5.721], [0.386, 0.233, 3.345], [8.67, 5.835, 8.685], [0.834, 4.729, 9.544], [9.735, 9.605, 1.541], [6.46, 1.035, 5.54], [9.598, 1.755, 0.623]]}}, "structure_relaxed_by_dft": {"cubic_cell_side_angstrom": 11.021, "positions_angstrom": {"Ge": [[9.041, 2.154, 8.292], [7.967, 3.504, 2.896], [9.155, 10.192, 9.317], [1.516, 9.404, 5.987], [7.307, 0.547, 2.688], [3.572, 5.917, 7.904], [5.808, 5.412, 1.622], [5.715, 4.55, 9.741], [1.07, 9.626, 8.955], [4.404, 8.68, 6.614], [7.314, 6.414, 6.192], [5.033, 4.118, 5.612], [2.546, 2.852, 6.961], [9.723, 0.048, 6.067], [10.887, 6.396, 1.394], [8.214, 7.148, 0.596], [2.128, 10.378, 0.721], [0.871, 6.208, 4.604], [5.078, 9.67, 1.541], [3.282, 5.032, 3.233]], "O": [[7.822, 7.233, 4.752], [1.62, 10.452, 4.397], [7.03, 2.098, 3.499], [2.077, 1.291, 2.864], [3.31, 9.809, 5.815], [7.02, 10.585, 4.131], [5.62, 8.562, 2.774], [10.768, 8.127, 1.073], [3.599, 4.345, 6.793], [4.353, 3.85, 4.05], [5.827, 2.718, 6.238], [4.922, 5.962, 9.004], [1.853, 8.773, 7.68], [8.251, 8.898, 0.599], [0.877, 6.129, 2.774], [3.604, 7.102, 6.663], [7.547, 7.128, 7.752], [5.772, 5.646, 5.875], [1.075, 0.39, 9.17], [8.317, 2.957, 1.264], [9.455, 0.004, 10.827], [10.08, 6.353, 4.729], [9.249, 3.735, 4.035], [0.765, 7.99, 5.181], [5.23, 9.008, 10.981], [2.092, 5.705, 8.75], [5.419, 4.202, 0.419], [0.471, 5.491, 0.045], [2.402, 2.093, 5.439], [9.154, 6.067, 1.659], [5.723, 0.272, 6.976], [4.708, 8.974, 8.28], [10.39, 0.919, 4.617], [8.455, 5.099, 6.57], [1.339, 3.087, 8.182], [7.328, 2.052, 8.564], [2.061, 9.268, 10.401], [7.543, 9.704, 9.025], [3.367, 9.944, 1.896], [10.325, 5.08, 8.552], [8.962, 0.44, 2.121], [6.07, 0.126, 1.533], [8.475, 8.653, 3.009], [0.527, 10.647, 1.398], [11.001, 2.284, 1.531], [6.838, 4.837, 2.927], [5.26, 0.485, 9.646], [9.174, 9.371, 5.744], [10.566, 9.54, 3.371], [1.648, 3.149, 10.568], [6.552, 6.652, 0.66], [2.653, 5.992, 4.522], [2.64, 1.025, 0.223], [9.792, 2.861, 6.892], [4.777, 0.78, 4.36], [7.414, 4.676, 9.364], [3.383, 1.598, 7.954], [4.329, 6.052, 2.272], [2.418, 3.947, 2.166], [5.843, 8.53, 5.656], [0.343, 10.552, 6.687], [10.44, 9.036, 9.11], [8.151, 0.936, 5.956], [9.474, 0.411, 8.018], [8.93, 6.86, 10.06], [9.765, 2.522, 9.873], [0.643, 4.672, 5.596], [4.871, 3.243, 9.0]], "Ti": [[3.048, 0.727, 4.397], [5.569, 1.652, 8.3], [2.203, 1.712, 9.453], [5.776, 9.782, 9.443], [9.674, 8.196, 4.468], [6.817, 8.729, 4.086], [1.782, 2.504, 1.363], [9.873, 4.27, 5.668], [0.357, 0.208, 3.318], [8.603, 5.84, 8.654], [0.783, 4.673, 9.472], [9.708, 9.533, 1.56], [6.404, 0.988, 5.509], [9.549, 1.802, 0.552]]}}, "run_times": ["melt and quench on the learned potential PET-MAD-S 1.6 (with VASP's single points, to correct its pressure), 6 runs (99 to 102 atoms): 7,700 to 10,355 s each on 4 vCPUs (AMD EPYC).", "r²SCAN+rVV10 relaxation in VASP, 6 runs (99 to 102 atoms): 899 to 3,751 s each on 16 vCPUs (AMD EPYC, Intel Xeon).", "r²SCAN response to a field in VASP, 4 runs (102 atoms): 1,910 to 3,862 s each on 16 vCPUs (AMD EPYC).", "r²SCAN+rVV10 force constants in VASP, 4 runs (102 atoms): 1,395 to 1,900 s each on 16 vCPUs (AMD EPYC).", "r²SCAN+rVV10 elastic constants in VASP, 6 runs (99 to 102 atoms): 1,577 to 3,533 s each on 16 vCPUs (AMD EPYC, Intel Xeon).", "HSE06 levels in VASP, 4 runs (102 atoms): 337 to 503 s each on 16 vCPUs (AMD EPYC, Intel Xeon).", "r²SCAN optical spectrum in VASP, 4 runs (102 atoms): 819 to 1,190 s each on 16 vCPUs (AMD EPYC)."]}